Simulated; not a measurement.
{"title": "The resistivity that dilute P adds to NiAl", "method": "Plane-wave PAW DFT in our DFT code, at 570 eV with a Fermi–Dirac smearing of 0.1 eV. In a small cell of 64 sites, r²SCAN relaxed each defect from one or more shaken starts with no symmetry, and the lowest end was searched for lower electronic and magnetic states in each functional but LAK, which is run without spin, and only where r²SCAN finds no moment. A moment that gains under 0.01 eV is dropped. That form, and up to two within 0.2 eV of it, were then relaxed with their symmetry held in a large cell of 216 sites at the crystal's own lattice, which chose between them. The resistivity is that of a lone defect in the infinite metal, to all orders in the large cell's self-consistent potential (on 3×3×3 k-points), and is averaged over its equivalent sites and orientations. One at.% is one defect for each 100 of the crystal's atoms. PBEsol, RPBE and LAK take the same structure, scaled to their own volume of the crystal. It's the cold, dilute limit, with no phonons, clusters or Kondo effect, and with no spin–orbit coupling unless that is named.", "our tests": "In our r²SCAN tests on about ten symmetric defects in six good metals, a denser mesh or a smearing of 0.04 eV changed the resistivity by at most 2%, and a cell of half the size by at most 4% (or 5% for one very weak scatterer). On 28 impurities' places, about twice as many fresh starts of the same kinds found nothing lower by more than about 0.01 eV, but other kinds of start often did. The functionals' spread is no bound on the error. Every guest between the sites also had a separate search, which began with it in a host atom's place. That found a lower form for about one in twelve, all in compounds, and their records give that form or tell of it. About half of all the guests between the sites also had a wider search in VASP, which led to a form lower than ours for about 4% of them, so some of the rest probably have one too. Where H, B, C, N, O, F, P, S, Cl or Ar stands for a host atom, it was also searched from farther off that site. That found a lower form or pair at about one site in five, as their records say. Other guests had that search only in a few roomy hosts. About 600 of the searched sites also had a wider search in VASP, which led to a still lower form or pair at about 4% of them, so some of the rest probably have one too.", "lab check": "This method passed its lab check on elemental metals. The main method differed from the measured residual resistivities of 67 solutes and vacancies, in 12 elemental metals, by 30% on average, where our limit for passing is 35%. The 6 vacancies were off by a factor of 1.6 on average (5 too high), and the 12 solutes in cobalt by a factor of 1.6 on average (11 too low). The worst was a magnetic solute, too low by a factor of 4.9 in r²SCAN, but within a quarter in three other functionals. The main method differed from 6 less certain values, among them Ru's only two, by a factor of 2.3 on average. We found no measurement for Rh, Ir or a compound.", "host": {"formula": "NiAl", "structure": "CsCl type", "space group": "Pm-3m (221)", "a, b and c in r²SCAN, Å": [2.864, 2.864, 2.864]}, "defects": [{"defect": "P between the sites", "the added resistivity in the dilute limit, in µΩ·cm per at.%, as a mean over directions": {"r²SCAN": 13.6, "PBEsol": 13.3, "RPBE": 13.4, "LAK": 14.1}, "the methods' range, as % of their mean": 6, "that resistivity from the small cell, in r²SCAN": {"relaxed": 13.1}, "the relaxed defect, in r²SCAN": {"nearest atoms' distances from it, Å (and those of their sites in the perfect crystal)": ["2 Ni at 2.07 (1.67)", "2 Al at 2.16 (1.54)", "2 Ni at 2.31 (2.47)"], "largest move of a host atom, Å": 0.62, "swelling of the crystal at a fixed number of sites, Å³, from the stress": 24.6}, "search": {"starts": 4, "of which ended in this form": 4}, "doubts": ["Some of these results are doubtful; see the notes after them."], "notes_on_the_results": {"doubts": ["Its r²SCAN energy of formation is about 0.3 eV lower than in the small cell, and so may not have converged.", "Even the large cell's outer half moves by 0.04 Å (rms), where under 0.01 is usual, so the defect's resistivity and energy may depend on the cell."]}}, {"defect": "P on the Ni site", "the added resistivity in the dilute limit, in µΩ·cm per at.%, as a mean over directions": {"r²SCAN": 8.28, "PBEsol": 8.15, "RPBE": 8.37, "LAK": 8.52}, "the methods' range, as % of their mean": 4, "that resistivity from the small cell, in r²SCAN": {"relaxed": 8.32, "with the host's atoms left on their sites": 8.72}, "the relaxed defect, in r²SCAN": {"nearest atoms' distances from it, Å (and those of their sites in the perfect crystal)": ["8 Al at 2.55 (2.48)", "6 Ni at 2.89 (2.86)"], "largest move of a host atom, Å": 0.07, "swelling of the crystal at a fixed number of sites, Å³, from the stress": 5.3, "Bader charge, e": -2.01, "host atoms' median Bader charges, e": {"Ni": -1.95, "Al": 1.94}}, "search": {"starts": 2, "of which ended in this form": 2}}, {"defect": "P on the Al site", "the added resistivity in the dilute limit, in µΩ·cm per at.%, as a mean over directions": {"r²SCAN": 2.78, "PBEsol": 2.74, "RPBE": 2.9, "LAK": 2.86}, "the methods' range, as % of their mean": 6, "that resistivity from the small cell, in r²SCAN": {"relaxed": 2.52, "with the host's atoms left on their sites": 3.1}, "the relaxed defect, in r²SCAN": {"nearest atoms' distances from it, Å (and those of their sites in the perfect crystal)": ["8 Ni at 2.35 (2.48)", "6 Al at 2.93 (2.86)"], "largest move of a host atom, Å": 0.13, "swelling of the crystal at a fixed number of sites, Å³, from the stress": -1.8, "Bader charge, e": -0.55, "host atoms' median Bader charges, e": {"Ni": -1.93, "Al": 1.94}}, "search": {"starts": 2, "of which ended in this form": 2}}], "where it sits": {"about": "Each place's energy over the lowest one's, in eV, with any host atom that it replaces returned to the crystal. Vibrations are left out, and this doesn't say how much dissolves. The energies depend on the host's chemical potentials, and are given at the two outer bounds, where one of its own point defects costs nothing. A compound that forms a second phase first can stop an eV or more short of either. A functional is left out if those defects lack it, or if in it they would form by themselves. A place that is lowest at both bounds is lowest at any composition, and otherwise these don't settle it.", "at the bound that is rich in Ni": {"between the sites": {"r²SCAN": 4.33, "PBEsol": 4.2, "RPBE": 3.6}, "on the Ni site": {"r²SCAN": 2.36, "PBEsol": 2.27, "RPBE": 1.93}, "on the Al site": {"r²SCAN": 0.0, "PBEsol": 0.0, "RPBE": 0.0}}, "at the bound that is rich in Al": {"between the sites": {"r²SCAN": 3.3, "PBEsol": 3.2, "RPBE": 2.69}, "on the Ni site": {"r²SCAN": 0.31, "PBEsol": 0.28, "RPBE": 0.11}, "on the Al site": {"r²SCAN": 0.0, "PBEsol": 0.0, "RPBE": 0.0}}, "halfway between those": {"between the sites": {"r²SCAN": 3.81, "PBEsol": 3.7, "RPBE": 3.14}, "on the Ni site": {"r²SCAN": 1.34, "PBEsol": 1.27, "RPBE": 1.02}, "on the Al site": {"r²SCAN": 0.0, "PBEsol": 0.0, "RPBE": 0.0}}}, "series": ["The resistivity of P between the sites in conductors for wiring", "The resistivity of foreign atoms between the sites of NiAl", "The resistivity of P in place of an atom in conductors for wiring", "The resistivity of foreign atoms on the Ni site of NiAl", "The resistivity of foreign atoms on the Al site of NiAl"], "structures, in r²SCAN": {"crystal": {"primitive vectors, Å": [[2.864, 0.0, 0.0], [0.0, 2.864, 0.0], [0.0, 0.0, 2.864]], "atoms, Å": ["Ni 0 0 0", "Al 1.432 1.432 1.432"], "supercell, in primitive vectors": [[3, 3, 3], [-3, 3, -3], [-3, -3, 3]]}, "P between the sites": {"place in the crystal, Å": [0.0, 0.857, 1.432], "nearest atoms, from there": ["P 0 0 0", "Ni 0 -0.987 -1.817", "Ni 0 -0.987 1.817", "Al -2.025 0.755 0", "Al 2.025 0.755 0", "Ni 0 1.875 -1.345", "Ni 0 1.875 1.345", "Al 1.463 -2.207 0", "Al -1.463 -2.207 0", "Al -1.521 0.574 2.895", "Al 1.521 0.574 2.895", "Al 1.521 0.574 -2.895", "Al -1.521 0.574 -2.895", "Ni 3.025 -0.876 -1.461", "Ni 3.025 -0.876 1.461", "Ni -3.025 -0.876 -1.461", "Ni -3.025 -0.876 1.461", "Al -1.476 3.416 0", "Al 1.476 3.416 0", "Ni 0 -3.634 1.429", "Ni 0 -3.634 -1.429", "Ni 3.022 2.065 -1.561", "Ni -3.022 2.065 -1.561", "Ni -3.022 2.065 1.561", "Ni 3.022 2.065 1.561"]}, "P on the Ni site": {"place in the crystal, Å": [0.0, 0.0, 0.0], "nearest atoms, from there": ["P 0 0 0", "Al 1.474 -1.474 -1.474", "Al -1.474 1.474 1.474", "Al 1.474 1.474 1.474", "Al 1.474 1.474 -1.474", "Al 1.474 -1.474 1.474", "Al -1.474 -1.474 -1.474", "Al -1.474 -1.474 1.474", "Al -1.474 1.474 -1.474", "Ni 2.889 0 0", "Ni -2.889 0 0", "Ni 0 0 2.889", "Ni 0 0 -2.889", "Ni 0 2.889 0", "Ni 0 -2.889 0", "Ni 0 2.85 -2.85", "Ni 0 -2.85 2.85", "Ni 0 -2.85 -2.85", "Ni 2.85 2.85 0", "Ni 2.85 -2.85 0", "Ni 2.85 0 2.85", "Ni 2.85 0 -2.85", "Ni -2.85 0 2.85", "Ni -2.85 2.85 0", "Ni 0 2.85 2.85", "Ni -2.85 -2.85 0", "Ni -2.85 0 -2.85"]}, "P on the Al site": {"place in the crystal, Å": [1.432, 1.432, 1.432], "nearest atoms, from there": ["P 0 0 0", "Ni 1.355 -1.355 -1.355", "Ni 1.355 1.355 -1.355", "Ni 1.355 -1.355 1.355", "Ni -1.355 -1.355 -1.355", "Ni -1.355 -1.355 1.355", "Ni -1.355 1.355 -1.355", "Ni -1.355 1.355 1.355", "Ni 1.355 1.355 1.355", "Al 2.932 0 0", "Al -2.932 0 0", "Al 0 0 2.932", "Al 0 0 -2.932", "Al 0 2.932 0", "Al 0 -2.932 0", "Al 0 2.851 -2.851", "Al 0 -2.851 2.851", "Al 0 -2.851 -2.851", "Al 2.851 2.851 0", "Al 2.851 -2.851 0", "Al 2.851 0 2.851", "Al 2.851 0 -2.851", "Al -2.851 0 2.851", "Al -2.851 2.851 0", "Al 0 2.851 2.851", "Al -2.851 -2.851 0", "Al -2.851 0 -2.851"]}}, "run_times": ["r²SCAN relaxation of the perfect crystal in our DFT code (2 atoms): 6 s on 8 vCPUs (AMD EPYC).", "r²SCAN relaxations from several starts, without symmetry, in our DFT code, 3 runs (64 to 65 atoms): 578 to 840 s each on 16 vCPUs (Intel Xeon, Intel Xeon 6975P-C).", "r²SCAN search for lower electronic states in our DFT code, 3 runs (64 to 65 atoms): 167 to 389 s each on 16 vCPUs (AMD EPYC, Intel Xeon 6975P-C).", "PBEsol stresses of the perfect crystal, for its volume, in our DFT code (2 atoms): 8 s on 8 vCPUs (AMD EPYC).", "PBEsol search for lower electronic states in our DFT code, 3 runs (64 to 65 atoms): 52 to 184 s each on 16 vCPUs (AMD EPYC, Intel Xeon 6975P-C).", "RPBE stresses of the perfect crystal, for its volume, in our DFT code (2 atoms): 9 s on 8 vCPUs (AMD EPYC).", "RPBE search for lower electronic states in our DFT code, 3 runs (64 to 65 atoms): 91 to 252 s each on 16 vCPUs (Intel Xeon, Intel Xeon 6975P-C, Intel Xeon Platinum 8259CL).", "r²SCAN relaxation in our DFT code, 3 runs (216 to 217 atoms): 52 to 354 s each on 16 vCPUs (AMD EPYC, Intel Xeon).", "r²SCAN residual resistivity in our DFT code, 8 runs (64 to 217 atoms): 25 to 426 s each on 16 vCPUs (AMD EPYC, AMD EPYC 9755, Intel Xeon).", "PBEsol residual resistivity in our DFT code, 3 runs (216 to 217 atoms): 235 to 496 s each on 16 vCPUs (Intel Xeon, Intel Xeon 6975P-C).", "RPBE residual resistivity in our DFT code, 3 runs (216 to 217 atoms): 132 to 280 s each on 16 vCPUs (AMD EPYC, Intel Xeon 6975P-C).", "LAK stresses of the perfect crystal, for its volume, in our DFT code (2 atoms): 10 s on 8 vCPUs (AMD EPYC).", "LAK residual resistivity in our DFT code, 3 runs (216 to 217 atoms): 249 to 636 s each on 16 vCPUs (Intel Xeon).", "r²SCAN single point on the perfect supercell in our DFT code, 2 runs (64 to 216 atoms): 8 to 15 s each on 16 vCPUs (AMD EPYC).", "PBEsol single point on the perfect supercell in our DFT code (216 atoms): 15 s on 16 vCPUs (AMD EPYC).", "RPBE single point on the perfect supercell in our DFT code (216 atoms): 14 s on 16 vCPUs (AMD EPYC).", "r²SCAN stresses of the perfect crystal, for its volume, in our DFT code (2 atoms): 9 s on 8 vCPUs (AMD EPYC)."]}